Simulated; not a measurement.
{"material": "amorphous La₆₀Hf₄₀ oxynitride with 7% N", "family": "amorphous high-κ oxides", "design": {"base": "Hf", "second": "La", "second_percent": 60, "third": null, "third_percent": 0, "fourth": null, "fourth_percent": 0, "nitrogen": 7}, "nominal_atomic_percent": {"Hf": 15.14, "La": 22.71, "N": 4.35, "O": 57.81}, "method": "One cell of this glass, which learned potentials quenched from the melt and DFT then relaxed. One cell's values scatter about the glass's. Springs kept the hot anions from pairing. So fast a quench leaves more disorder than a real glass has, and the composition may really crystallise or unmix. VASP then calculated the cells in r²SCAN+rVV10 at one k-point, without spin. A cell counts as relaxed if no force is over 0.15 eV/Å. A learned potential proposes how the ions follow a strain or a field, and directions in which it slides are pinned. That can leave one cell's modulus a fifth too high. The moduli are Voigt's averages, an upper bound. Neighbours are counted within 1.32 times the cation's usual distance to its three nearest anions, and their means are over the cations. The mean bond length averages each kind of bond's median. The formation energy is from the elements' crystals and molecules, whose runs had their own cutoff and k-meshes, with no correction. The electrons' responses are plain r²SCAN's. The spectrum is of independent electrons on a finer mesh, with the empty bands raised by HSE06's shift. Tauc's line is fitted where α is 30,000 to 200,000 per cm, and no gap is given where it ends well below the cells' lowest transitions. The index is at 633 nm, from ε∞ in a finite field, with that spectrum's dispersion.", "check_against_measurements": {"summary": "Against measurements on dense films and bulk glasses of oxides and oxynitrides, this method's mean error, and its root-mean-square error in a change, were: density 1% low and 5% (45 cases); Young's modulus 18% low and 21% (29 cases); index 1% high and 3% (34 cases); dielectric constant κ 3% low and 37% (76 cases); Tauc gap 13% low and 23% (31 cases, and 1 with no value). Over amorphous materials of all sorts, they were 1% high and 2% for 50 bond lengths, and 1% high and 13% for 53 coordination numbers. No formation energy or thermal conductivity was compared.", "properties": {"density": {"bar": "met", "least_change_taken_as_resolved": "12%"}, "Young's modulus": {"bar": "missed, with an error in a change of 21% (23% among films), against a bar of 11% and 64% for predicting no change", "least_change_taken_as_resolved": "26%"}, "refractive index": {"bar": "missed, with an error in a change of 4.1% among films, against a bar of 3.5% and 19% for predicting no change", "least_change_taken_as_resolved": "7%"}, "dielectric constant κ": {"bar": "missed, with an error in a change of 37% (45% among films), against a bar of 15% and 90% for predicting no change", "least_change_taken_as_resolved": "57%"}, "Tauc gap": {"bar": "missed, with an error in a change of 23%, against a bar of 9% and 39% for predicting no change", "least_change_taken_as_resolved": "26%"}, "mean bond length": {"bar": "missed, with an error in a change of 2.7% among films, against a bar of 2% and 22% for predicting no change", "least_change_taken_as_resolved": "4%"}, "mean coordination number": {"bar": "missed, with an error in a change of 13% (15% among films), against a bar of 10% and 69% for predicting no change", "least_change_taken_as_resolved": "17%"}}}, "known_limit": "In the comparison with measurements, five of nine films with much La or Zr had a calculated κ of 1.6 to 1.8 times the measured one, though two of LaLuO₃ had a third too little. So a rise in κ that comes from adding either may not be real.", "atoms_in_the_cell": {"Hf": 15, "La": 22, "N": 4, "O": 57}, "density_g_per_cm3": 7.499, "youngs_modulus_gpa": 92.486, "mean_coordination": 6.432, "mean_bond_length_angstrom": 2.35, "formation_energy_ev_per_atom": -3.585, "bulk_modulus_gpa": 103.42, "shear_modulus_gpa": 34.23, "failures": [], "structure_from_the_learned_potential": {"cubic_cell_side_angstrom": 11.432, "positions_angstrom": {"Hf": [[0.727, 3.606, 8.176], [3.483, 1.332, 9.741], [7.328, 5.942, 11.18], [11.108, 7.295, 9.337], [3.874, 9.899, 7.346], [1.082, 3.953, 5.084], [8.096, 11.386, 2.335], [3.685, 4.322, 10.34], [1.755, 0.021, 0.715], [5.13, 7.085, 8.554], [6.778, 3.768, 8.0], [7.023, 9.35, 5.725], [1.17, 7.333, 3.575], [1.927, 7.007, 6.603], [4.411, 6.16, 1.451]], "La": [[0.437, 5.55, 1.021], [7.174, 4.134, 2.863], [3.697, 3.148, 6.949], [5.883, 9.965, 0.013], [10.562, 9.64, 4.754], [10.535, 9.177, 0.776], [6.417, 0.461, 8.167], [6.267, 2.191, 0.196], [10.604, 1.86, 2.14], [2.708, 8.443, 10.961], [8.235, 8.648, 8.817], [9.478, 0.474, 10.141], [9.837, 2.096, 6.357], [1.671, 0.63, 4.846], [3.65, 9.403, 2.956], [9.544, 3.883, 10.153], [5.762, 0.998, 4.298], [0.53, 10.702, 8.263], [3.237, 3.107, 2.329], [5.104, 6.393, 5.195], [9.343, 5.976, 5.992], [7.816, 7.82, 2.937]], "N": [[10.696, 2.215, 8.672], [2.465, 3.117, 9.152], [2.069, 5.013, 6.689], [10.447, 9.356, 9.614]], "O": [[1.401, 2.274, 6.646], [3.679, 6.279, 9.728], [5.382, 10.494, 6.218], [11.343, 2.373, 4.371], [10.072, 10.856, 2.826], [5.294, 0.543, 10.264], [5.362, 5.283, 7.452], [5.816, 8.343, 4.188], [7.73, 2.208, 9.111], [8.024, 10.41, 7.101], [3.753, 0.029, 3.998], [7.478, 5.817, 4.359], [3.698, 2.361, 0.096], [0.966, 5.133, 3.44], [10.768, 7.496, 2.579], [8.549, 1.165, 0.672], [6.176, 0.13, 1.764], [3.849, 7.778, 7.055], [8.691, 8.271, 5.119], [9.672, 7.013, 7.955], [1.248, 7.969, 8.326], [2.86, 7.209, 4.766], [1.593, 1.279, 2.277], [7.491, 5.015, 9.383], [6.438, 7.5, 10.076], [5.324, 4.85, 0.092], [7.57, 10.612, 9.868], [11.002, 11.351, 6.199], [3.614, 10.573, 0.823], [8.277, 3.979, 6.732], [9.217, 6.635, 11.008], [11.428, 5.151, 9.389], [5.449, 2.631, 2.59], [2.502, 7.17, 2.024], [2.849, 2.916, 4.624], [5.97, 2.319, 6.558], [7.901, 4.115, 0.593], [8.185, 1.857, 3.347], [0.61, 7.409, 11.142], [8.08, 9.539, 1.32], [6.638, 6.39, 1.634], [10.864, 3.591, 0.674], [3.885, 0.525, 7.898], [2.059, 11.396, 10.08], [1.309, 9.609, 1.098], [4.642, 8.101, 0.982], [1.334, 9.37, 3.843], [5.083, 3.115, 9.252], [7.428, 10.633, 4.154], [2.788, 4.924, 0.683], [2.091, 10.151, 6.633], [11.186, 0.251, 0.304], [4.399, 9.157, 9.172], [10.935, 4.187, 6.377], [6.524, 7.875, 7.125], [0.225, 7.267, 5.479], [4.649, 5.234, 3.156]]}}, "structure_relaxed_by_dft": {"cubic_cell_side_angstrom": 11.406, "positions_angstrom": {"Hf": [[0.661, 3.533, 8.121], [3.497, 1.333, 9.725], [7.215, 5.941, 11.213], [11.241, 7.362, 9.186], [3.781, 9.903, 7.337], [1.122, 3.951, 5.042], [8.063, 11.338, 2.431], [3.61, 4.319, 10.31], [1.737, 11.402, 0.697], [5.123, 7.098, 8.495], [6.747, 3.767, 8.03], [7.022, 9.293, 5.681], [1.183, 7.336, 3.537], [2.011, 6.983, 6.518], [4.349, 6.13, 1.467]], "La": [[0.38, 5.547, 1.02], [7.19, 4.049, 2.859], [3.694, 3.117, 6.939], [5.885, 9.92, 0.072], [10.566, 9.605, 4.767], [10.454, 9.112, 0.685], [6.412, 0.405, 8.15], [6.23, 2.195, 0.171], [10.573, 1.844, 2.104], [2.687, 8.433, 10.905], [8.236, 8.601, 8.811], [9.401, 0.484, 10.168], [9.684, 2.122, 6.024], [1.642, 0.616, 4.78], [3.711, 9.342, 2.983], [9.483, 3.872, 10.103], [5.695, 0.995, 4.351], [0.459, 11.124, 8.194], [3.223, 3.1, 2.323], [5.178, 6.372, 5.151], [9.322, 5.97, 6.028], [8.022, 7.622, 2.829]], "N": [[10.67, 2.105, 8.63], [2.433, 3.083, 9.103], [2.132, 4.997, 6.601], [10.505, 9.351, 9.526]], "O": [[1.395, 2.223, 6.626], [3.691, 6.249, 9.661], [5.364, 10.4, 6.258], [11.318, 2.42, 4.291], [10.049, 10.839, 2.853], [5.293, 0.522, 10.25], [5.369, 5.252, 7.409], [5.889, 8.328, 4.134], [7.666, 2.215, 9.22], [8.006, 10.316, 7.133], [3.737, 11.366, 4.061], [7.564, 5.732, 4.346], [3.67, 2.354, 0.099], [1.013, 5.13, 3.405], [10.723, 7.476, 2.596], [8.485, 1.162, 0.775], [6.131, 0.093, 1.884], [3.912, 7.806, 6.953], [8.703, 8.244, 5.044], [9.684, 6.987, 7.978], [1.482, 7.886, 8.296], [2.919, 7.259, 4.678], [1.596, 1.256, 2.262], [7.507, 5.039, 9.39], [6.408, 7.488, 10.033], [5.257, 4.822, 0.095], [7.563, 10.542, 9.909], [10.859, 0.043, 6.086], [3.583, 10.51, 0.83], [8.283, 3.977, 6.797], [8.991, 6.809, 0.03], [11.355, 5.126, 9.312], [5.443, 2.614, 2.607], [2.477, 7.175, 1.965], [2.86, 2.856, 4.617], [6.019, 2.287, 6.585], [7.843, 4.094, 0.583], [8.302, 1.926, 3.504], [0.559, 7.355, 11.057], [8.037, 9.534, 1.426], [6.526, 6.339, 1.7], [10.768, 3.606, 0.658], [3.894, 0.549, 7.873], [2.073, 11.372, 10.051], [1.236, 9.558, 1.017], [4.626, 8.048, 0.919], [1.353, 9.369, 3.802], [5.042, 3.109, 9.237], [7.438, 10.767, 4.303], [2.719, 4.909, 0.672], [1.982, 10.263, 6.651], [11.155, 0.286, 0.275], [4.401, 9.141, 9.125], [10.925, 4.167, 6.311], [6.603, 7.766, 7.071], [0.272, 7.251, 5.46], [4.559, 5.195, 3.18]]}}, "run_times": ["melt and quench on the learned potential PET-MAD-S 1.6 (with VASP's single points, to correct its pressure), 6 runs (98 to 100 atoms): 6,245 to 12,707 s each on 4 vCPUs (AMD EPYC).", "r²SCAN+rVV10 relaxation in VASP, 6 runs (98 to 100 atoms): 895 to 7,930 s each on 16 vCPUs (AMD EPYC, Intel Xeon).", "r²SCAN response to a field in VASP, 4 runs (98 to 100 atoms): 2,625 to 5,876 s each on 16 vCPUs (AMD EPYC).", "r²SCAN+rVV10 force constants in VASP, 4 runs (98 to 100 atoms): 991 to 1,864 s each on 16 vCPUs (AMD EPYC, Intel Xeon).", "r²SCAN+rVV10 elastic constants in VASP, 6 runs (98 to 100 atoms): 1,858 to 8,986 s each on 16 vCPUs (AMD EPYC, Intel Xeon).", "HSE06 levels in VASP, 4 runs (98 to 100 atoms): 350 to 476 s each on 16 vCPUs (Intel Xeon).", "r²SCAN optical spectrum in VASP, 4 runs (98 to 100 atoms): 817 to 1,256 s each on 16 vCPUs (AMD EPYC, Intel Xeon).", "r²SCAN response to a field in VASP (again, by damped steps, as the Born charges had missed their sum rule) (98 atoms): 6,918 s on 16 vCPUs (AMD EPYC)."]}